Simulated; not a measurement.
{"formula": "WMoS4", "space_group": "P-6m2", "property": "point defect", "of": {"defect": "Re on Mo's site"}, "method": {"name": "DD-RSH-CAM supercell at one k-point, with the atoms held where r²SCAN+rVV10 left them after a search in PBEsol, and corrected for its size", "program": "VASP 6.6.1, with our DFT code for the band gap and the permittivities, and pydefect 0.10.1 for the correction", "known_error": "Seventeen donors' levels were 0.19 eV from measured ones on average, but the six deeper than 0.1 eV were 0.4 off and the worst 1.7."}, "notes": ["Charges from +3 to −1 were calculated, in a supercell of 54 atoms whose images lie 9.5 Å apart. There, at one mean-value k-point, away from Γ, VASP relaxed 16 defect structures with PBEsol, and then, with r²SCAN+rVV10, the best at each charge that the defect held. A relaxation stops, often at its first step in the second functional, once it is predicted to gain under 4 meV more in the first or 8 meV in the second, and that gain is counted. One that runs out of steps may have up to 50 meV left. The size correction (after Kumagai and Oba) uses a static permittivity of 5.6 to 14.1 by axis.", "Where Re has a partly filled d or f shell, its levels are less sure, since its structures and spins are r²SCAN's, and a hybrid too can misplace such a shell.", "Only the nearest neighbours are listed, so longer bonds may be left out."], "caution": "The crystal's structure or ground state is in some doubt; see the notes after the results.", "values": {"host_band_gap_eV": 1.42, "stable_charges": [1, 0], "transition_levels": [{"charges": "+1/0", "above_valence_band_eV": 0.86, "below_conduction_band_eV": 0.56}]}, "structure": {"cell": {"a": 3.171, "c": 12.464}, "sites": [["W", "1a", 0, 0, 0], ["Mo", "1d", "1/3", "2/3", 0.5], ["S", "2g", 0, 0, 0.3751], ["S", "2h", "1/3", "2/3", 0.1253]], "relaxed_in": "r²SCAN+rVV10", "starting_structure": "a calculated one from the Alexandria database"}, "ground_state": {"method": "r²SCAN+rVV10", "program": "our DFT code", "energy_above_hull_meV_per_atom": 0, "magnetic_order": "none"}, "notes_on_the_results": {"notes": ["VASP then ran DD-RSH-CAM on three of the defect's structures and on the perfect cell, with the atoms held. Those are the states that were stable in r²SCAN or might become so, and the hybrid hasn't tested any other charge. The valence-band top is the perfect cell's highest level, moved by r²SCAN's step from its k-point to the true top, and the gap of 1.4 eV is DD-RSH-CAM's by our DFT code. These values leave out spin–orbit coupling, which narrows the ground state's gap by 0.02 eV. DD-RSH-CAM's share of exact exchange falls from 100% at short range to 9% at long range, which is the inverse of the crystal's electronic permittivity, and is half way between at 0.3 Å. Where a band edge is made of d levels whose shell isn't full, DD-RSH-CAM's gap can be far too wide: by 1 to 3 eV in the monoxides from MnO to NiO (Liu et al., 2020, J. Phys.: Condens. Matter 32, 015502). In our tests it is 0.7 eV too wide in TiO₂, whose shell is empty, and in LiCoO₂, whose cobalt has no moment, it is 6.5 eV where HSE06 gives 4.2.", "As the Fermi level rises through the gap, the defect's charge goes from +1 to 0. (+1/0) lies 0.86 eV above the valence-band top and 0.56 eV below the conduction-band bottom. No negative state was found to be stable in the gap (though the crossing (0/−1) lies only 0.13 eV inside the conduction band).", "Counting from the valence-band top, the study from r²SCAN+rVV10's energies, in HSE06's gap of 1.4 eV, has (+1/0) at 0.91 eV. That puts (+1/0) 0.45 eV below HSE06's conduction-band bottom.", "At a charge of +1, it has 6 S at 2.39 Å, where Mo had 6 S at 2.40 Å. At a charge of 0, with one unpaired electron and 42% of the atoms' spin on one Re, it has 6 S at 2.37 to 2.40 Å, where Mo had 6 S at 2.40 Å.", "The remaining notes are on the crystal's structure and ground state.", "The crystal's relaxation began in space group P3m1 with 6 atoms in the primitive cell, and ended within 0.03 Å of the higher symmetry of space group P-6m2.", "At its size, the gap in r²SCAN+rVV10 is typically 20 to 40% too narrow, by our tests, and can be under half the real one."]}, "run_times": {"this_property": ["Our DFT code, r²SCAN DFPT permittivity and Born charges with their ground state (6 atoms, 225 k-points, 4,704-point non-uniform k-mesh for the field's response in a reduced basis): 8.3 min on 16 vCPUs (AMD EPYC).", "Our DFT code, RPA@r²SCAN dielectric matrix at one q-point with its ground state (6 atoms, 9 k-points, 974 empty bands, 150 eV screening cutoff): 15 s on 16 vCPUs (AMD EPYC).", "Our DFT code, DD-RSH-CAM single point, 2 runs (6 atoms, 225 k-points): 38 s each on 16 vCPUs (AMD EPYC).", "Our DFT code, DD-RSH-CAM's screened stand-in single point with band energies (6 atoms, 225 k-points, bands at 1 k-point): 62 s on 16 vCPUs (AMD EPYC).", "Our DFT code, r²SCAN single point, 2 runs (6 atoms): 5 s (98 k-points) and 8 s (432 k-points) on 4 vCPUs (AMD EPYC).", "Our DFT code, r²SCAN single point with band energies, 3 runs (6 atoms, 225 k-points): from 5 s (bands at 17 k-points) to 13 s (bands at 179 k-points) on 4 vCPUs (AMD EPYC), summing to 24 s.", "Our DFT code, HSE06 single point with band energies (6 atoms, 225 k-points, bands at 1 k-point): 37 s on 16 vCPUs (AMD EPYC).", "Our DFT code, HSE06 single point (6 atoms, 225 k-points): 27 s on 16 vCPUs (AMD EPYC).", "Our DFT code, r²SCAN DFPT Γ-point phonons, permittivity and Born charges with their ground state (6 atoms, 225 k-points, 4,704-point non-uniform k-mesh for the field's response in a reduced basis): 7.6 min on 16 vCPUs (AMD EPYC).", "pydefect, finite-size charge corrections, 17 runs: 2 to 5 s each on 4 vCPUs (AMD EPYC), summing to 52 s.", "Its runs, timed or not, include those on the perfect crystal, and the semilocal search for the defect's structures."]}}